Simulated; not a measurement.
{"series": "Ions by the loss of SMe2 from Hf(SMe2)X4, in the gas", "what_changes": "the ligand X", "about": "These values are gathered from the members' own records, and the series may have further members that aren't given here. A pair of members is compared in the methods that have both. The methods disagree on it if two put it in opposite orders, each by more than any stated margin, and it's otherwise too close to tell if one is within that margin. Signs are counted likewise. A percentage is null where the mean size is within the margin. Agreement between methods doesn't show that they're right.", "quantities": [{"quantity": "the threshold at 0 K of dissociative ionisation, in eV", "methods_and_checks": ["A threshold is the least energy that an electron has to bring for the parts at rest, with no barrier or resonance calculated, and a negative one means that the step gives out energy. Single points in PySCF, in a triple-zeta basis with diffuse functions (quadruple zeta for CCSD(T)), on ωB97X-D3(BJ) structures, with a shared spin–orbit shift and, unless the value is vertical, zero-point energy. A member may never have been made. Each ion has the lowest form that any start reached. Other isomers weren't searched for, and may lie lower. The check that follows covers only the members that are marked as within it. On 16 measured thresholds of dissociative ionisation (of halomethanes, three hydrides and three carbonyls), ωB97M-V is off by a mean of 0.25 eV (2.1%), which passes the limit of 3% that was set beforehand, as do its trends."], "members": [{"member": "e⁻ + HfF4(SMe2) → HfF4⁺ + Me2S + 2 e⁻ (X = F)", "ωB97M-V": 14.8, "PBE0-D3(BJ)": 14.62, "r²SCAN-D4": 14.5, "B2GP-PLYP-D3(BJ)": 15.11}, {"member": "e⁻ + HfCl4(SMe2) → HfCl4⁺ + Me2S + 2 e⁻ (X = Cl)", "ωB97M-V": 12.2, "PBE0-D3(BJ)": 12.04, "r²SCAN-D4": 11.96, "B2GP-PLYP-D3(BJ)": 12.31}, {"member": "e⁻ + Hf(OMe)4(SMe2) → Hf(OMe)4⁺ + Me2S + 2 e⁻ (X = OMe, methoxo)", "ωB97M-V": 9.54, "PBE0-D3(BJ)": 9.34, "r²SCAN-D4": 9.18, "B2GP-PLYP-D3(BJ)": 9.66}], "agreement": {"margin": 0.05, "all methods": {"on_each_member's_sign": {"agree": 3, "disagree": 0}, "on_each_pair's_order": {"agree": 3, "disagree": 0}}, "PBE0-D3(BJ) against ωB97M-V": {"on_each_member's_sign": {"agree": 3, "disagree": 0}, "on_each_pair's_order": {"agree": 3, "disagree": 0}, "mean_difference": -0.18, "mean_absolute_difference_as_percent_of_the_mean_size": 1.5, "mean_absolute_difference_in_changes_between_members_as_percent_of_their_mean_size": 0.8}, "r²SCAN-D4 against ωB97M-V": {"on_each_member's_sign": {"agree": 3, "disagree": 0}, "on_each_pair's_order": {"agree": 3, "disagree": 0}, "mean_difference": -0.3, "mean_absolute_difference_as_percent_of_the_mean_size": 2.5, "mean_absolute_difference_in_changes_between_members_as_percent_of_their_mean_size": 2.3}, "B2GP-PLYP-D3(BJ) against ωB97M-V": {"on_each_member's_sign": {"agree": 3, "disagree": 0}, "on_each_pair's_order": {"agree": 3, "disagree": 0}, "mean_difference": 0.18, "mean_absolute_difference_as_percent_of_the_mean_size": 1.5, "mean_absolute_difference_in_changes_between_members_as_percent_of_their_mean_size": 3.8}}}, {"quantity": "the threshold at 0 K of dissociative attachment, with the electron on what remains, in eV", "methods_and_checks": ["A threshold is the least energy that an electron has to bring for the parts at rest, with no barrier or resonance calculated, and a negative one means that the step gives out energy. Single points in PySCF, in a triple-zeta basis with diffuse functions (quadruple zeta for CCSD(T)), on ωB97X-D3(BJ) structures, with a shared spin–orbit shift and, unless the value is vertical, zero-point energy. A member may never have been made. Each ion has the lowest form that any start reached. Other isomers weren't searched for, and may lie lower. Thresholds of attachment aren't checked against measurements."], "members": [{"member": "e⁻ + HfF4(SMe2) → HfF4⁻ + Me2S (X = F)", "ωB97M-V": 0.39, "PBE0-D3(BJ)": 0.34, "r²SCAN-D4": 0.35, "B2GP-PLYP-D3(BJ)": 0.45}, {"member": "e⁻ + HfCl4(SMe2) → HfCl4⁻ + Me2S (X = Cl)", "ωB97M-V": -0.39, "PBE0-D3(BJ)": -0.32, "r²SCAN-D4": -0.36, "B2GP-PLYP-D3(BJ)": -0.18}, {"member": "e⁻ + Hf(OMe)4(SMe2) → Hf(OMe)4⁻ + Me2S (X = OMe, methoxo)", "ωB97M-V": 1.19, "PBE0-D3(BJ)": 1.11, "r²SCAN-D4": 1.04, "B2GP-PLYP-D3(BJ)": 1.31}], "agreement": {"margin": 0.05, "all methods": {"on_each_member's_sign": {"agree": 3, "disagree": 0}, "on_each_pair's_order": {"agree": 3, "disagree": 0}}, "PBE0-D3(BJ) against ωB97M-V": {"on_each_member's_sign": {"agree": 3, "disagree": 0}, "on_each_pair's_order": {"agree": 3, "disagree": 0}, "mean_difference": -0.02, "mean_absolute_difference_as_percent_of_the_mean_size": 10.2, "mean_absolute_difference_in_changes_between_members_as_percent_of_their_mean_size": 9.5}, "r²SCAN-D4 against ωB97M-V": {"on_each_member's_sign": {"agree": 3, "disagree": 0}, "on_each_pair's_order": {"agree": 3, "disagree": 0}, "mean_difference": -0.0533, "mean_absolute_difference_as_percent_of_the_mean_size": 11.2, "mean_absolute_difference_in_changes_between_members_as_percent_of_their_mean_size": 11.4}, "B2GP-PLYP-D3(BJ) against ωB97M-V": {"on_each_member's_sign": {"agree": 3, "disagree": 0}, "on_each_pair's_order": {"agree": 3, "disagree": 0}, "mean_difference": 0.13, "mean_absolute_difference_as_percent_of_the_mean_size": 19.8, "mean_absolute_difference_in_changes_between_members_as_percent_of_their_mean_size": 9.5}}}]}